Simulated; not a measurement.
{"formula": "Zr3O", "space_group": "R32", "property": "phonon spectrum", "method": {"name": "harmonic phonons by finite displacements in r²SCAN", "program": "The DFT code for the forces and phonopy 4.13 for the interpolation, with our own scripts for the force constants and sums", "known_error": "In our tests on crystals that r²SCAN makes metals without moments, the entropy at 298 K was typically 2% from the measured one and at worst 13% too low (13 crystals), the highest optical frequency at Γ, without any longitudinal shift, typically 4% and at worst 14% (14), and the zone's boundary wasn't tested."}, "notes": ["The force constants are from frozen waves at 4 distinct wavevectors, on a superlattice that is at least 11 Å across.", "The electrons are smeared by 0.15 eV, which weakens any anomaly that comes from the Fermi surface.", "The sums over the modes are given whether or not the crystal survives to each temperature, and leave out anharmonicity, thermal expansion and the electrons' part.", "The k-points can move a metal's low modes far: in our tests a denser mesh raised one by half in one metal, and made a large imaginary one real in another.", "An instability that the Fermi surface causes between the calculated wavevectors could be missed, as could a weak one to a uniform strain.", "The Debye temperature is that of a Debye spectrum with the same mean frequency, and can lie far from the usual one, which rests on the sound waves.", "The dispersion's lines are in the reciprocal axes of the conventional cell, and run from Γ up to the wave that doubles the primitive cell. A point with * is interpolated, which is least sure for the lowest branches, and can make a real mode imaginary.", "Wavevectors q are in the reciprocal axes of the conventional cell."], "values": {"has_imaginary_modes": false, "highest_frequency_cm-1": 437, "optical_frequencies_at_gamma_cm-1": [92, 92, 97, 97, 112, 112, 134, 134, 137, 137, 157, 158, 167, 167, 173, 173, 179, 181, 186, 186, 189, 189, 193, 194, 210, 210, 210, 213, 213, 214, 243, 244, 271, 404, 404, 414, 414, 426, 426, 426, 428, 434, 434, 436, 436], "frequencies_at_zone_boundary_cm-1": {"q = (0, 0, 3/2)": [53, 53, 55, 55, 92, 93, 109, 109, 116, 116, 127, 127, 158, 158, 161, 161, 167, 168, 168, 176, 183, 184, 184, 185, 185, 190, 200, 201, 201, 208, 222, 223, 223, 227, 263, 263, 404, 404, 414, 414, 424, 424, 429, 429, 433, 434, 436, 436], "q = (0, 1/2, 1)": [90, 96, 98, 104, 104, 118, 119, 125, 128, 144, 148, 151, 153, 157, 158, 160, 161, 161, 166, 171, 174, 175, 180, 180, 187, 191, 194, 198, 201, 206, 207, 210, 217, 242, 242, 244, 408, 414, 416, 418, 423, 424, 426, 429, 430, 432, 432, 433], "q = (1/2, 0, 1/2)": [98, 98, 100, 102, 105, 110, 124, 124, 131, 135, 147, 150, 150, 152, 156, 158, 164, 167, 171, 175, 176, 178, 180, 183, 183, 190, 193, 196, 204, 206, 207, 208, 226, 231, 242, 246, 410, 411, 417, 419, 420, 425, 426, 427, 430, 430, 433, 434]}, "dispersion_cm-1": {"(ζ, 0, 0)": {"ζ = 0": [0, 0, 0, 92, 92, 97, 97, 112, 112, 134, 134, 137, 137, 157, 158, 167, 167, 173, 173, 179, 181, 186, 186, 189, 189, 193, 194, 210, 210, 210, 213, 213, 214, 243, 244, 271, 404, 404, 414, 414, 426, 426, 426, 428, 434, 434, 436, 436], "ζ = 3/4*": [65, 67, 81, 87, 100, 115, 119, 121, 130, 131, 134, 140, 146, 151, 152, 157, 164, 166, 168, 173, 178, 182, 184, 186, 187, 190, 193, 200, 204, 207, 213, 217, 225, 232, 251, 257, 406, 408, 414, 417, 421, 425, 427, 429, 431, 433, 434, 435], "ζ = 3/2": [90, 96, 98, 104, 104, 118, 119, 125, 128, 144, 148, 151, 153, 157, 158, 160, 161, 161, 166, 171, 174, 175, 180, 180, 187, 191, 194, 198, 201, 206, 207, 210, 217, 242, 242, 244, 408, 414, 416, 418, 423, 424, 426, 429, 430, 432, 432, 433]}, "(ζ, ζ, 0)": {"ζ = 0": [0, 0, 0, 92, 92, 97, 97, 112, 112, 134, 134, 137, 137, 157, 158, 167, 167, 173, 173, 179, 181, 186, 186, 189, 189, 193, 194, 210, 210, 210, 213, 213, 214, 243, 244, 271, 404, 404, 414, 414, 426, 426, 426, 428, 434, 434, 436, 436], "ζ = 1/3*": [91, 97, 98, 112, 113, 124, 126, 129, 132, 138, 143, 146, 149, 155, 158, 159, 164, 166, 169, 170, 177, 177, 183, 184, 185, 189, 193, 194, 199, 200, 208, 208, 228, 229, 241, 242, 417, 417, 417, 419, 421, 422, 422, 424, 430, 430, 432, 432], "ζ = 1/2": [90, 96, 98, 104, 104, 118, 119, 125, 128, 144, 148, 151, 153, 157, 158, 160, 161, 161, 166, 171, 174, 175, 180, 180, 187, 191, 194, 198, 201, 206, 207, 210, 217, 242, 242, 244, 408, 414, 416, 418, 423, 424, 426, 429, 430, 432, 432, 433]}, "(0, 0, ζ)": {"ζ = 0": [0, 0, 0, 92, 92, 97, 97, 112, 112, 134, 134, 137, 137, 157, 158, 167, 167, 173, 173, 179, 181, 186, 186, 189, 189, 193, 194, 210, 210, 210, 213, 213, 214, 243, 244, 271, 404, 404, 414, 414, 426, 426, 426, 428, 434, 434, 436, 436], "ζ = 3/4*": [27, 28, 46, 74, 79, 103, 109, 111, 115, 129, 129, 132, 146, 148, 166, 166, 167, 171, 172, 177, 180, 180, 182, 191, 194, 195, 197, 199, 201, 209, 217, 220, 221, 233, 254, 269, 403, 405, 411, 419, 420, 427, 428, 429, 433, 433, 434, 437], "ζ = 3/2": [53, 53, 55, 55, 92, 93, 109, 109, 116, 116, 127, 127, 158, 158, 161, 161, 167, 168, 168, 176, 183, 184, 184, 185, 185, 190, 200, 201, 201, 208, 222, 223, 223, 227, 263, 263, 404, 404, 414, 414, 424, 424, 429, 429, 433, 434, 436, 436]}}, "density_of_states": {"bin_width_cm-1": 25, "percent_of_modes": [0, 1, 2, 5, 9, 11, 15, 16, 10, 5, 1, 0, 0, 0, 0, 0, 12, 13]}, "mean_frequency_cm-1": 229, "mean_frequency_by_element_cm-1": {"Zr": 169, "O": 409}, "debye_temperature_of_the_mean_frequency_K": 439, "widest_gap_cm-1": 132, "branch_groups": [{"branches": 36, "range_cm-1": [0, 271], "kinetic_energy_percent": {"Zr": 98}}, {"branches": 12, "range_cm-1": [403, 437], "kinetic_energy_percent": {"O": 95}}], "zero_point_energy_meV_per_atom": 42.6, "vibrational_free_energy_meV_per_atom": {"50 K": 42, "100 K": 40, "200 K": 26, "298 K": 2, "600 K": -111, "1000 K": -319}, "vibrational_entropy_J_per_K_mol_atoms": {"50 K": 1.7, "100 K": 7.6, "200 K": 18.8, "298 K": 27.2, "600 K": 43.5, "1000 K": 56.0}, "isochoric_heat_capacity_J_per_K_mol_atoms": {"50 K": 4.6, "100 K": 12.5, "200 K": 19.6, "298 K": 22.1, "600 K": 24.2, "1000 K": 24.7}, "isochoric_specific_heat_at_298_K_J_per_g_K": 0.306, "mean_on_site_force_constant_N_per_m": {"Zr": 171, "O": 161}, "rms_displacement_along_one_axis_at_298_K_Å": {"Zr": 0.067, "O": 0.071}, "rms_displacement_along_one_axis_at_0_K_Å": {"Zr": 0.035, "O": 0.053}, "rms_displacement_by_axis_at_298_K_Å": {"Zr": {"c": 0.066, "perpendicular to c": 0.067}, "O": {"c": 0.07, "perpendicular to c": 0.072}}}, "structure": {"cell": {"a": 5.653, "c": 31.166}, "sites": [["Zr", "9d", 0.3401, 0, 0], ["Zr", "9e", 0.3425, 0, 0.5], ["Zr", "18f", 0.0011, 0.6593, 0.0836], ["O", "6c", 0, 0, 0.2085], ["O", "6c", 0, 0, 0.3748]], "relaxed_in": "r²SCAN", "starting_structure": "a calculated one from the Materials Project"}, "ground_state": {"method": "r²SCAN", "program": "dft", "energy_above_hull_meV_per_atom": 0, "magnetic_order": "none"}, "notes_on_the_results": {"notes": ["The zone's boundary is listed only where a wave doubles the cell. The softest mode there has 96% of its kinetic energy on Zr, and moves the atoms mostly perpendicular to c. Zr moves furthest."]}, "run_times": {"this_property": ["r²SCAN single point, 76 runs: from 21 s (16 atoms, 392 k-points) to 5.1 min (32 atoms, 196 k-points) on 16 vCPUs, summing to 3.1 h.", "phonopy, phonon spectrum and thermal properties from given force constants (16 atoms): 2 s on 4 vCPUs (AMD EPYC).", "phonopy, phonon density of states from given force constants (16 atoms): 2 s on 4 vCPUs (AMD EPYC).", "phonopy, phonon dispersion from given force constants (16 atoms): 2 s on 4 vCPUs (AMD EPYC).", "Together these used 49 vCPU-hours."]}}